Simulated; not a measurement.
{"formula": "MgInGa", "space_group": "Amm2", "property": "optical response and colour of a metal", "method": {"name": "r²SCAN", "program": "dft", "known_error": "In our tests on 21 metals, its reflectance near 633 nm missed the measured one by 4 percentage points in the median, but by 19 to 28 in copper, TiN and AuAl₂, and in an earlier test by 38 in VN."}, "notes": ["The spectrum is that of independent particles, without local fields or spin–orbit coupling. The free electrons' damping isn't calculated, but taken as 0.1 eV. The transitions between bands are smeared by 0.1 eV, and their lifetimes, which would smooth peaks and dips, are left out.", "A reflectance is a flat surface's at normal incidence, and the colour is that of its mirror reflection in daylight. They and ε are means over polarisations. The film is free-standing and has that mean ε, and the sunlight is AM1.5G. The sphere is far smaller than the wavelength, and a value for a range is a mean over photon energy.", "The lowest plasmon is taken as the first energy at which ε₁ rises through zero with an ε₂ under 2, or under 5 if that zero is sharp. The strongest peak of energy loss can lie far higher. Over 8 eV ε₁ often grazes zero, so the plasmon can be many eV wide, and another zero could have counted. Its energy hasn't been tested against measurement."], "values": {"unscreened_plasma_energy_of_free_electrons_eV": 8.72, "least_unscreened_plasma_energy_over_polarisations_eV": 8.5, "polarisation_of_plasmon_and_onset": "none, as they are those of the mean ε", "lowest_plasmon_eV": 12.25, "interband_onset_eV": null, "reflectance_percent": {"450 nm": 85, "550 nm": 85, "633 nm": 87, "650 nm": 87}, "permittivity_at_633_nm": {"ε1": -37, "ε2": 19}, "interband_ε2": {"0.5 eV": 175, "0.75 eV": 90, "1 eV": 58, "1.25 eV": 48, "1.5 eV": 37, "2 eV": 17, "3 eV": 7.2, "5 eV": 1.5}, "plasmonic_quality_−ε1/ε2_at_633_nm": 1.9, "colour_CIELAB": {"L*": 94, "a*": 1, "b*": 0, "C*": 1}, "sunlight_absorbed_by_an_opaque_piece_percent": 13, "daylight_through_a_10_nm_film_percent": 14, "width_of_hyperbolic_range_eV": 0.0, "absorption_of_a_small_sphere_in_water_um2_per_um3": {"400 to 700 nm": 5.1, "700 to 1350 nm": 1.2}, "mean_interband_ε2_from_800_to_2500_nm": 73}, "structure": {"cell": {"a": 4.237, "b": 4.507, "c": 13.206}, "sites": [["Mg", "2a", 0, 0, 0], ["Mg", "2a", 0, 0, 0.3224], ["In", "2a", 0, 0, 0.6535], ["In", "2b", 0.5, 0, 0.8322], ["Ga", "2b", 0.5, 0, 0.1577], ["Ga", "2b", 0.5, 0, 0.4876]], "relaxed_in": "r²SCAN", "starting_structure": "a calculated one from the Alexandria database"}, "ground_state": {"method": "r²SCAN", "program": "dft", "energy_above_hull_meV_per_atom": 90, "magnetic_order": "none"}, "notes_on_the_results": {"notes": ["The free electrons' plasma energy is 8.72 eV (8.5 along a, 9.1 along b and 8.5 along c). With the transitions between bands, the lowest plasmon lies at 12.25 eV, where the mean ε₁ rises through zero and ε₂, with the free electrons' part, is 0.08.", "The mean ε₂ of the transitions between bands is already over 1 at 0.3 eV, the lowest energy that is looked at, so no onset is given. A clear window, in which it stays under 1 just above the plasmon, is looked for only where the plasmon lies under 5 eV.", "At 633 nm, depending on the polarisation, it reflects 82% along a, 90% along b and 89% along c, a contrast of 7 points by the unrounded values.", "The absorption of a small sphere of it in water has no strong, clear peak between 0.5 and 5 eV, but rises to 67 μm² per μm³ by 5 eV. The sphere's plasmon needs ε₁ near −3.5 and a small ε₂.", "The remaining notes are on the crystal's structure and ground state.", "The crystal's relaxation began in space group Pm with 6 atoms in the primitive cell, and ended within 0.03 Å of the higher symmetry of space group Amm2.", "The crystal lies 90 meV per atom above another structure of this formula, one from Alexandria in space group F-43m."]}, "run_times": {"this_property": ["r²SCAN single point with independent-particle optics (6 atoms, 490 k-points, 75 bands, k·p interpolation between the k-points): 2.4 min on 4 vCPUs (Intel Xeon)."]}}